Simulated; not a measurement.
{"formula": "Na2O2", "space_group": "P-62m", "property": "relaxed structure and ground state", "method": {"name": "AM05", "program": "VASP 6.6.1", "in_general": "The crystal is relaxed with density functional theory in VASP, a plane-wave PAW code, using AM05, a GGA functional, with spin. DFT starts from a learned potential's guess (PET-MAD or PET-OMat) where that lies near the starting structure, and from the starting structure too where the guess goes far. A few collinear magnetic orders are tried wherever a moment survives, and the relaxation keeps the starting symmetry unless such an order lowers it. All this is at 0 K, for perfectly ordered crystals, without zero-point energy, spin–orbit coupling, a Hubbard U or long-range dispersion forces. VASP gives the energies, forces and stresses, and our own optimiser moves the atoms and the cell, with the stress corrected for the finite cutoff."}, "notes": ["Its formula, as written here, counts as 2 formula units."], "structure": {"cell": {"a": 6.245, "c": 4.48}, "sites": [["Na", "3f", 0.2999, 0, 0], ["Na", "3g", 0.6342, 0, 0.5], ["O", "2e", 0, 0, 0.3317], ["O", "4h", "1/3", "2/3", 0.1699]], "relaxed_in": "AM05", "starting_structure": "a measured one from the Crystallography Open Database", "before_relaxation": {"space_group": "P-62m", "cell": {"a": 6.22, "c": 4.47}, "sites": [["Na", "3f", 0.276, 0, 0], ["Na", "3g", 0.634, 0, 0.5], ["O", "2e", 0, 0, 0.333], ["O", "4h", "1/3", "2/3", 0.167]]}}, "values": {"volume_Å3_per_atom": 12.61, "density_g_per_cm3": 2.57, "band_gap_eV": 1.93, "least_direct_gap_eV": 2.36, "magnetic_order": "none"}, "measured": ["Measured at an unlisted temperature: a = 6.220 Å and c = 4.470 Å (Tallman et al., Journal of the American Chemical Society 79, 2979, 1957; COD 4124685). The relaxed volume is 1.0% larger. In the measured cell, the relaxed fractional coordinates put every atom within 0.15 Å of its measured place."], "notes_on_the_results": {"notes": ["Relaxed Na₂O₂ (its formula unit is taken as NaO): space group P-62m, 12 atoms in the primitive cell, 12.61 Å³ per atom, 2.57 g/cm³", "Neighbours: Na1 has 6 O (4 at 2.32 and 2 at 2.39 Å). Na2 has 6 O (2 at 2.41 and 4 at 2.48 Å). O1 has 1 O at 1.51 Å and 6 Na (3 at 2.39 and 3 at 2.41 Å). O2 has 1 O at 1.52 Å and 6 Na (3 at 2.32 and 3 at 2.48 Å). The shortest Na–Na distance is 3.06 Å.", "DFT ends in this structure both from the starting structure and from a learned potential's guess.", "Elemental O couldn't be calculated in AM05, so there is no formation energy.", "Magnetism: no moments survive from a start with parallel spins.", "Band gap (AM05): 1.93 eV, indirect, from Γ to A. The least direct gap is 2.36 eV, at A."]}, "run_times": {"this_calculation": ["VASP, AM05 single point, 3 runs (12 atoms): from 22 s (36 k-points, spin-polarised, light settings) to 27 s (175 k-points) on 16 vCPUs (AMD EPYC), summing to 73 s.", "The learned potential PET-OMat, finite-difference Hessian to precondition DFT's relaxation, 2 runs (12 atoms): 10 to 14 s each on 4 vCPUs (Intel Xeon).", "VASP, AM05 relaxation, 2 runs (12 atoms, 36 k-points): 43 s (3 steps) and 57 s (4 steps) on 16 vCPUs (AMD EPYC).", "VASP, AM05 single point with band energies (12 atoms, 80 k-points, bands at 89 k-points): 46 s on 16 vCPUs (AMD EPYC).", "Together these used 60 vCPU-minutes."]}}